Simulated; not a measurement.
{"film": "amorphous In–Zn oxide (In:Zn = 1:1)", "defect": "one F in place of an O", "series": "F atoms in place of O in amorphous In–Zn oxide (In:Zn = 1:1), from site to site", "method": "Plane-wave PAW DFT in our DFT code, at the one k-point (¼, ¼, ¼) and at the film's own fixed lattice. r²SCAN found the structures, with the middle of a smooth cutoff at 330 eV in the searches and then at 540 eV. HSE06, DD-PBE0 and HISS are single points at those structures, at 510 eV. DD-PBE0 has 1/ε∞ = 0.248 of exact exchange, by the film's calculated ε∞, and HISS is a double range-separated hybrid. An even number of electrons was relaxed without spin, and then tested for a lower magnetic state in r²SCAN, but not in the hybrids. \"HSE06, relaxed\" is no single point, but has each structure converged again in HSE06. At each charge DFT relaxed starting structures about the site. Where a first round of those gave a form of the wanted sort, with an even number of electrons, a learned potential proposed more. The lowest form of that sort was taken, which needn't be the lowest in the cell. Where hops were searched, it then settled, step by step, into any lower minimum that it reaches with its charge kept, either over less than 0.2 eV or, if that minimum is no hop away, by a way no higher than its lowest hop. The film wasn't annealed about it. At +1 it's the ion F⁻ at the chosen O's site, or within 2.5 Å of it. At −1, r²SCAN searched for a form that traps two further electrons on metals, of which one lies within 4.2 Å of that site or of the ion. Where there is none, or the level (+1/−1) lies over the conduction edge, it's a shallow donor as far as this search shows, and any such trap is at most metastable. Its starts had the ion at or beside its site, so that form and level are for an ion that has had no time to diffuse away. Parting into a neutral vacancy and a distant ion is often lower, and is estimated apart, where both were calculated. That adds the vacancy's formation energy to that of the added ion that is its cell's lowest in r²SCAN, with no interaction or barrier. Charge 0 wasn't searched, since all three traps of one electron that we tested gave it to the band in a larger cell. A formation energy has the Fermi level at the same method's conduction edge, counts F from ½F₂ and O from ½O₂ at rest, and has Kumagai and Oba's correction for a charge's images. A level (q/q′) is the Fermi level at which those charges' lowest forms tie. Unless they say otherwise, levels are counted from the same method's conduction edge in the perfect cell, with its atoms at rest, so a positive one is in the band. The valence edge is that cell's highest filled level, and a level under it means that the holes would rather be in the band. Two charges' forms may lie at different places, and what is calculated from both then includes the energy of that move. The edges are from a 2×2×2 mesh through Γ. Electrons that spread over more than a quarter of the atoms are the band's, and give no value. Atoms' charges and spins, lengths and harmonic wavenumbers are r²SCAN's, the last with all but the defect's own atoms held. A free energy adds the ideal gases, those atoms' modes and an O₂'s spin states, less the chosen O's three modes for each O of the film that those atoms include or replace, and no other change in the film's vibrations or edges. To see whether the glass itself had relaxed, each of r²SCAN's forms was undone and relaxed, which can miss a gain. A form one hop away wasn't, and may include one. It's the end of a hop that was recorded, and others may end lower. In, Ga and Zn count as bonded to O, F or N within 2.65, 2.35 and 2.5 Å, and to Cl within 0.35 more. Two anions are bonded within 2.1 Å, or 2.3 with Cl. A metal's count of O leaves out an added O₂. Its bond to O is broken or made if it passes that length by 0.15 Å on both sides. Coordinates are in Å from the middle of the defect's anions, or from the O that has most of a lone hole, as are a form's distances to the chosen site and to other forms. The film's change leaves out any atom that is added or taken out, with its bonds.", "film's_making": "The film is modelled by 7 cubic, periodic and stoichiometric cells of 162 atoms, with no surface and no hydrogen of their own. A learned potential cooled each from a melt, at 10 K/ps from 1,900 to 700 K, at no pressure. 5 more of this film's cells were dropped for beginning to crystallise. r²SCAN relaxed the cells to zero pressure, though a cube keeps a shear stress of about 1 GPa, and aged them: it put a vacancy (neutral, and +2) or a proton at each O, or a hydride beside each metal atom, relaxed, undid that and relaxed again, and kept any form that was over 0.04 eV lower with no O–O or metal–metal bond. A wider search can still find lower ones. A sputtered or ALD film isn't made so, and its structure may differ.", "known_errors": "At 30 sites of ten such defects in three compositions, r²SCAN's search was repeated with up to twice the starts and other random shakes. Of their 55 forms, 51 kept their energy within 0.05 eV. The other four differed by 0.3 to 0.5 eV (20 to 35% of r²SCAN's mean gap), two each way, so a search can miss a lower form. The two that fell were among the five traps beside F or Cl, so the level (+1/−1) may well be too high, there by 0.15 eV. In cells four times as large, relaxed again in r²SCAN at the lower cutoff and with no new search, 55 formation energies moved by 0.13 eV, and 39 levels by 0.12 (root mean squares; both about 9% of that gap). Those of charged added O, of two holes and of two trapped electrons moved by up to 0.5. At the same structures, 16 r²SCAN levels differed in VASP by 0.04 eV, and 47 formation energies by 0.08 (root mean squares; 3 and 6% of that gap). From each method's conduction edge, 27 two-electron levels of added O, and of N, F or Cl in an O's place, lay on average 0.60 eV higher in r²SCAN than in the RPA with G₀W₀'s edge, and 0.42 higher in HSE06 (20 and 14% of G₀W₀'s gap). DD-PBE0's and HISS's differed from the RPA's by 2 and 4% of it (root mean squares).", "lab_check": "No energy or level of this defect in an amorphous film was compared with a measurement, so those and their trends with composition are unchecked. In crystals, the enthalpies of making ZnF₂ and GaF₃ from their metals' oxides and F₂, with O₂ given off, were compared with measured ones, at 298 K and with r²SCAN's harmonic modes. HSE06's were 2.5% off (0.05 eV for each F; a root mean square), within our bar of 0.2 eV, r²SCAN's and DD-PBE0's 3%, and HISS's 6%. In crystalline In₂O₃ and ZnO, r²SCAN's search found no form that traps further electrons. That agrees with measured films of In₂O₃ and (Mg,Zn)O, in which F is a shallow donor, though most of their F gives no carrier. HSE06's gap of amorphous InGaZnO₄ is 21% under measured ones, and DD-PBE0's and HISS's are 8 to 9% over.", "cell": {"atoms": "In36 Zn36 O90", "side_Å": 12.81, "film's_density_g/cm³": 6.32}, "site": "cell 7, site 147 (InZn2), an O that was chosen at random, apart from its cell's others", "that_O_in_the_perfect_film": {"its_metals_(and_how_many_O_each_has)": "Zn at 1.86 Å (4 O), Zn at 1.88 Å (4 O), In at 2.07 Å (5 O)", "Bader_charge_e": -1.27, "electron's_potential_energy_over_the_mean_at_O_eV": -0.01, "atoms_within_3.5_Å_of_it_xyz": "O 0.00 0.00 0.00; Zn 0.51 -1.56 -0.86; Zn -1.75 0.69 -0.10; In 1.63 0.95 0.85; O 0.46 1.60 2.50; O 2.25 -2.08 -0.03; O -1.61 2.47 -1.07; O 1.29 -1.04 2.81; O 1.81 2.76 -0.26; O -0.78 -2.83 -1.55; O -3.01 0.06 -1.51; Zn -0.46 -1.83 2.80; O 1.40 -1.62 -2.68; Zn -1.53 1.45 2.71; O 3.39 0.41 -0.72"}, "cell's_gap_eV": {"r²SCAN": 0.79, "HSE06": 1.88, "DD-PBE0": 2.55, "HISS": 2.76, "HSE06, relaxed": 1.96}, "calculated_static_permittivity_in_the_correction": 14.6, "charges": [{"charge": "+1", "starting_structures": "23", "it_is": "a fluoride ion", "its_anions": [{"atom": "F", "its_metals_(and_how_many_O_each_has)": "Zn at 1.97 Å (3 O), Zn at 2.00 Å (3 O), In at 2.28 Å (5 O)", "Bader_charge_e": -0.78}], "from_the_chosen_site_Å": 0.13, "film's_change": {"furthest_move": "O by 0.85 Å", "move_over_0.5_Å": "1 O and 1 Zn", "bonds_broken": "1 Zn–O", "bonds_made": "1 In–O and 1 Zn–O"}, "atoms_within_3.5_Å_xyz": "F 0.00 0.00 0.00; Zn 0.65 -1.69 -0.78; Zn -1.87 0.71 -0.03; In 1.77 0.94 1.09; O 0.34 1.66 2.44; O 1.22 -0.89 2.56; O -1.55 2.43 -0.95; O 2.31 -2.09 0.08; O -0.73 -2.82 -1.44; O 1.84 2.73 -0.07; O -2.98 0.03 -1.45; O 1.48 -1.60 -2.58; Zn -0.42 -1.91 2.79; O 3.38 0.41 -0.47; Zn -2.46 -1.79 -1.71", "its_own_atoms'_wavenumbers_cm⁻¹": [399, 294, 137], "formation_energy_eV": {"r²SCAN": -1.12, "HSE06": -0.86, "DD-PBE0": -0.57, "HISS": -0.4, "HSE06, relaxed": -0.84}, "of_which_the_images'_correction_in_r²SCAN_eV": 0.12, "to_add_for_a_free_energy_eV": {"against": "1 bar of F₂ and 0.2 bar of O₂", "100 °C": -0.06}}, {"charge": "−1", "starting_structures": "36, of which 24 shared their charge with a band, or had no bond to hold it", "it_is": "a fluoride ion, with two electrons trapped near it", "its_anions": [{"atom": "F", "its_metals_(and_how_many_O_each_has)": "Zn at 1.93 Å (3 O), Zn at 2.17 Å (3 O), Zn at 2.32 Å (4 O)", "Bader_charge_e": -0.8}], "trapped_electrons": {"of_the_highest_filled_level": "In with 3 O has 22% (and gains 0.73 e), Zn with 3 O has 15% (and gains 0.25 e)", "closest_of_those_metals": "In–Zn at 2.69 Å, against 3.24 in the perfect film"}, "from_the_chosen_site_Å": 1.61, "film's_change": {"furthest_move": "O by 0.63 Å", "move_over_0.5_Å": "1 O", "bonds_broken": "1 In–O"}, "atoms_within_3.5_Å_xyz": "F 0.00 0.00 0.00; Zn -0.80 1.59 -0.74; Zn 1.61 -0.30 -1.42; Zn 0.53 -0.87 2.08; O 0.39 -1.75 -2.11; O -0.29 -2.52 1.17; O -0.56 0.61 2.76; Zn -1.38 -0.79 -2.42; O -2.18 -1.95 -0.87; In 2.51 1.84 -0.05; O -1.94 1.02 -2.25; O -1.89 2.45 0.62; Zn -0.49 2.42 2.06; O 2.34 -0.20 2.22; In -0.24 -3.26 -0.77; O 1.49 2.51 1.71; In -2.45 -2.16 1.23", "its_own_atoms'_wavenumbers_cm⁻¹": [365, 221, 166], "trapped_electrons'_Kohn–Sham_level_from_the_conduction_edge_eV": {"r²SCAN": -0.03, "HSE06": -0.53, "DD-PBE0": -1.16, "HISS": -0.97, "HSE06, relaxed": -0.63}, "formation_energy_eV": {"r²SCAN": 0.51, "HSE06": 0.34, "DD-PBE0": 0.05, "HISS": 0.16, "HSE06, relaxed": 0.28}, "of_which_the_images'_correction_in_r²SCAN_eV": 0.07, "to_add_for_a_free_energy_eV": {"against": "1 bar of F₂ and 0.2 bar of O₂", "100 °C": -0.07}}], "between_the_charges'_forms_in_r²SCAN_Å": {"+1 and −1": 1.6}, "levels_from_the_conduction_edge_eV": {"(+1/−1)": {"r²SCAN": 0.82, "HSE06": 0.6, "DD-PBE0": 0.31, "HISS": 0.28, "HSE06, relaxed": 0.56}}, "stablest_of_these_charges_at_the_conduction_edge,_before_any_hop": {"r²SCAN": "+1", "HSE06": "+1", "DD-PBE0": "+1", "HISS": "+1", "HSE06, relaxed": "+1"}, "those_methods_agree_on_it": true, "formation_energy_of_this_site's_bare_vacancy,_before_any_settling_elsewhere,_by_charge_eV": {"+2": {"r²SCAN": 3.7, "HSE06": 3.96, "DD-PBE0": 4.56, "HISS": 5.25, "HSE06, relaxed": 4.02}, "0": {"r²SCAN": 3.31, "HSE06": 3.14, "DD-PBE0": 3.14, "HISS": 3.54, "HSE06, relaxed": 3.11}}, "energy_of_filling_it_from_½F₂,_with_electrons_at_the_conduction_edge_eV": {"from charge 0 to +1": {"r²SCAN": -4.43, "HSE06": -4.0, "DD-PBE0": -3.71, "HISS": -3.94, "HSE06, relaxed": -3.95}, "from charge +2 to +1": {"r²SCAN": -4.82, "HSE06": -4.82, "DD-PBE0": -5.13, "HISS": -5.66, "HSE06, relaxed": -4.85}}, "if_it_parts_into_that_vacancy_and_a_distant_ion": {"added_ions_compared_in_this_cell": 2, "formation_energy_of_the_lowest_at_−1_eV": {"r²SCAN": -3.09, "HSE06": -3.04, "DD-PBE0": -3.34, "HISS": -3.7, "HSE06, relaxed": -3.07}, "its_sum_with_the_neutral_vacancy's_eV": {"r²SCAN": 0.22, "HSE06": 0.1, "DD-PBE0": -0.2, "HISS": -0.16, "HSE06, relaxed": 0.03}, "that_sum_over_the_searched_form_at_−1_eV": {"r²SCAN": -0.3, "HSE06": -0.24, "DD-PBE0": -0.25, "HISS": -0.33, "HSE06, relaxed": -0.25}, "level_(+1/−1)_with_that_sum,_from_the_conduction_edge_eV": {"r²SCAN": 0.67, "HSE06": 0.48, "DD-PBE0": 0.18, "HISS": 0.12, "HSE06, relaxed": 0.44}}, "notes": ["At charge +1, this is the form into which it settled while its hops were searched, 0.04 eV under the first search's lowest in r²SCAN. ", "At charge −1, in r²SCAN, the highest filled level lies over the conduction edge or within 0.3 eV of it, so in a larger cell the band may take its electrons.", "In r²SCAN, HSE06, DD-PBE0, HISS and relaxed HSE06 it's a shallow donor here, unless the ion can leave its site behind, and this form at −1 is at most metastable."], "note_on_the_runs": "A run of rough relaxations has up to four, with the time of all and the steps of the longest.", "run_times": ["rough r²SCAN relaxations of a search, in our DFT code, 27 runs (162 atoms): 67 to 1,119 s each on 4 vCPUs (AMD EPYC, Intel Xeon).", "relaxations with a learned potential, and not DFT (162 atoms): 5 s on one shared H100.", "r²SCAN relaxation and single point, in our DFT code, 3 runs (162 atoms): 155 to 807 s each on 8 vCPUs (AMD EPYC, Intel Xeon).", "single points in HSE06, DD-PBE0, HISS, with the search for lower states, in our DFT code, 3 runs (162 atoms): 38 to 51 s each on one H100.", "HSE06 relaxation and single point, in our DFT code, 3 runs (162 atoms): 24 to 41 s each on one H100.", "r²SCAN force constants by finite differences, in our DFT code, 4 runs (162 atoms): 239 to 461 s each on 8 vCPUs (AMD EPYC, Intel Xeon).", "the molecule F₂ in each method, with its modes, in our DFT code (2 atoms): 193 s on 8 vCPUs (Intel Xeon).", "the molecule O₂ in each method, in our DFT code (2 atoms): 44 s on one H200.", "rough r²SCAN relaxations of a search, in our DFT code (162 atoms): 11 s on one H200.", "r²SCAN relaxation and single point, in our DFT code (162 atoms): 11 s on one H200.", "single points in HSE06, DD-PBE0, HISS, with the search for lower states, in our DFT code (162 atoms): 60 s on one H200.", "HSE06 relaxation and single point, in our DFT code (162 atoms): 21 s on one H200.", "single points in r²SCAN, HSE06, DD-PBE0, HISS, with the search for lower states, in our DFT code (162 atoms): 129 s on one H200.", "single points in HSE06, with the search for lower states, in our DFT code (162 atoms): 36 s on one H200."]}